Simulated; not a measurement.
{"formula": "NaCaI3", "space_group": "P-6c2", "property": "electric field gradients and quadrupole couplings", "method": {"name": "r²SCAN+rVV10", "program": "dft", "known_error": "In our tests on 74 crystals, 83 quadrupole couplings of various elements lay typically 10% from the measured ones, and within 25% four times in five, though small ones can be far off."}, "notes": ["The gradients are for atoms at rest. Vzz is the tensor's principal value of largest size. A coupling is the size of eQVzz/h, for the isotope's tabulated quadrupole moment Q (Stone, IAEA, INDC(NDS)-0833, 2021).", "Spin–orbit coupling is left out, which can move the gradients at and beside I. In our tests it moved some heavy elements' by next to nothing, and Bi's in Bi₂Se₃ by over half.", "The remaining notes are on the crystal's structure and ground state.", "The gap of a halide in r²SCAN+rVV10 is typically 25 to 35% too narrow, by our tests.", "With spin–orbit coupling a gap in r²SCAN+rVV10 is usually too narrow, so it needn't be nearer the real one than the gap without."], "structure": {"cell": {"a": 7.555, "c": 7.658}, "sites": [["Na", "2a", 0, 0, 0], ["Ca", "2c", "1/3", "2/3", 0], ["I", "6k", 0.0027, 0.3415, 0.25]], "relaxed_in": "r²SCAN+rVV10", "starting_structure": "a calculated one from the Alexandria database"}, "values": {"sites": {"Na": {"Vzz_1e21_V_per_m2": -0.07, "asymmetry": 0.0, "isotope": "23Na", "quadrupole_coupling_size_MHz": 0.177, "highest_NQR_line_MHz": 0.088}, "Ca": {"Vzz_1e21_V_per_m2": -0.53, "asymmetry": 0.0, "isotope": "43Ca", "quadrupole_coupling_size_MHz": 0.523, "highest_NQR_line_MHz": 0.112}, "I": {"Vzz_1e21_V_per_m2": -11.9, "asymmetry": 0.23, "Vzz_axis": "at right angles to c", "isotope": "127I", "quadrupole_coupling_size_MHz": 198, "highest_NQR_line_MHz": 58.7}}}, "ground_state": {"method": "r²SCAN+rVV10", "program": "dft", "energy_above_hull_meV_per_atom": 44, "magnetic_order": "none"}, "notes_on_the_results": {"notes": ["By Löwdin's projections, I's p orbital along the axis of Vzz holds 1.89 electrons, and the two across it 1.81 each on average. These counts move charge from anions to cations, so they compare only between sites with like neighbours, and to about 0.03 electron. In our tests an imbalance of under 0.2 electron followed the gradient poorly."]}, "run_times": {"this_property": ["r²SCAN+rVV10 single point with electric field gradients (10 atoms, 5×5×5 k-mesh): 11 s on 4 vCPUs (AMD EPYC).", "r²SCAN+rVV10 single point (10 atoms, 5×5×5 k-mesh): 16 s on 4 vCPUs (AMD EPYC).", "Together these used 1.8 vCPU-minutes."]}}